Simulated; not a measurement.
{"formula": "Cs2NaYAt6", "space_group": "Fm-3m", "property": "spin–orbit splittings at the band edges", "method": {"name": "r²SCAN with spin–orbit coupling", "program": "dft", "known_error": "In our tests on 11 semiconductors with no atom heavier than tellurium, r²SCAN's split-off energies were typically 5% under the measured ones (in Carrier and Wei, arXiv:cond-mat/0403409), while its gaps are usually too narrow, and its spin splittings have had only one test against measurement (Sakano et al., arXiv:1205.3005)."}, "notes": ["The bands, and so the gap, were made self-consistent with spin–orbit coupling, with no atom moved.", "The crystal has an inversion, which with time reversal keeps every level twofold, so no band's spins are split.", "The remaining notes are on the crystal's structure and ground state.", "Nearly all the compounds of At from which the hull is built are copies of like elements' compounds, so a missing competing phase is likelier than usual.", "Spin–orbit coupling, left out unless a result names it, is strong in At. In our r²SCAN tests it raised four astatides' formation energies by 0.2 eV per At atom, lowered KAtF₄'s by as much, and narrowed the astatides' gaps by up to 0.9 eV.", "The gap in r²SCAN+rVV10 is typically 20 to 30% too narrow, by our tests.", "With spin–orbit coupling a gap in r²SCAN+rVV10 is usually too narrow, so it needn't be nearer the real one than the gap without."], "caution": "Some of these results are doubtful; see the notes after them.", "values": {"r²SCAN_gap_without_the_coupling_eV": 3.14, "r²SCAN_gap_with_the_coupling_eV": 2.54, "valence_top_at": "Γ", "conduction_bottom_at": "Γ", "valence_spin_splitting_meV": 0, "valence_spin_splitting_coefficient_α_eV_Å": 0, "conduction_spin_splitting_meV": 0, "conduction_spin_splitting_coefficient_α_eV_Å": 0}, "structure": {"cell": {"a": 12.436}, "sites": [["Cs", "8c", 0.25, 0.25, 0.25], ["Na", "4a", 0, 0, 0], ["Y", "4b", 0.5, 0.5, 0.5], ["At", "24e", 0.2522, 0, 0]], "relaxed_in": "r²SCAN+rVV10", "starting_structure": "a guess, made by putting other elements into another crystal's structure, with its cell estimated from like compounds, by learned potentials and a fit to DFT's volumes"}, "ground_state": {"method": "r²SCAN+rVV10", "program": "dft", "energy_above_hull_meV_per_atom": 24, "magnetic_order": "none"}, "notes_on_the_results": {"notes": ["Without the coupling, the valence edge at Γ is a threefold level. With it, the second pair of levels there lies under 1 meV lower than the first, and the third 28 meV lower. The closest fit to one threefold level has a split-off energy of 28 meV. That doesn't count as a value, since without the coupling another level lies 305 meV lower, and the coupling here may be strong enough to mingle the two.", "Without the coupling, the conduction edge at Γ is a threefold level. With it, the second pair of levels there lies under 1 meV higher than the first, and the third 94 meV higher. The closest fit to one threefold level has a split-off energy of 94 meV, with the reverse of the coupling's sign in p orbitals. That doesn't count as a value, since without the coupling another level lies 307 meV higher, and the coupling here may be strong enough to mingle the two."]}, "run_times": {"this_property": ["r²SCAN single point, 2 runs (10 atoms): 14 s (3×3×3 k-mesh) and 24 s (5×5×5 k-mesh) on 4 vCPUs (Intel Xeon).", "r²SCAN single point with band energies, 2 runs (10 atoms, 3×3×3 k-mesh): 14 s (bands at 2 k-points) and 37 s (bands at 22 k-points) on 4 vCPUs (Intel Xeon).", "r²SCAN+SOC single point with band energies (10 atoms, 3×3×3 k-mesh, with a search for the band edges over many further k-points): 5.1 min on 16 vCPUs (Intel Xeon).", "Together these used 87 vCPU-minutes."]}}